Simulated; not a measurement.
{"formula": "PuRhGa", "space_group": "P-62m", "property": "Bader charges", "method": {"name": "r²SCAN, with Bader's analysis of the density", "program": "our DFT code", "known_error": "In our tests on over 100 crystals, our DFT code's and VASP's mean charges of an element differed by 0.01 e in the median, and by about 0.3 e at most, in perchlorates, where our DFT code's match a calculation with all the electrons."}, "notes": ["Sites are numbered by element in the order of the structure's list, and are given only where an element's atoms differ by 0.05 e or more.", "A range is over the atoms of one site, which the magnetic order or its distortion makes unlike.", "A Bader charge is not an oxidation state: in a salt it's usually smaller, and in an alloy it also counts how the atoms share the space.", "Our own script averages the atoms' charges, and gives any maximum of the density on a bond between two like atoms of a non-metal or metalloid to those atoms.", "Electrons between the atoms, as in an electride, count as an atom's unless the density has a maximum there.", "The values leave out spin–orbit coupling.", "The remaining notes are on the crystal's structure and ground state.", "A partly filled 5f shell has several states in r²SCAN, and a calculation can end in one that is up to 0.1 eV per atom above the lowest, with another gap and another ranking of the magnetic orders. In our tests, r²SCAN's volumes for metals with moments on plutonium ran from 6% too small to 10% too large.", "The ground state's moments on plutonium are the spins alone, without the orbital moments that spin–orbit coupling brings. The real moments on plutonium, and their order, may be quite different, and in many such metals they vanish.", "DFT can miss strong correlation in the 5f bands of plutonium, so the real states at the Fermi level may be quite different.", "r²SCAN can give a metal moments that are too large, or that the real one lacks, and can choose the wrong order."], "caution": "The crystal's structure or ground state is in some doubt; see the notes after the results.", "structure": {"cell": {"a": 7.072, "c": 3.955}, "sites": [["Pu", "3f", 0.4223, 0, 0], ["Rh", "1a", 0, 0, 0], ["Rh", "2d", "1/3", "2/3", 0.5], ["Ga", "3g", 0.759, 0, 0.5]], "relaxed_in": "r²SCAN", "starting_structure": "a calculated one from the Materials Project"}, "values": {"mean_charges_e": {"Pu": 1.24, "Rh": -1.21, "Ga": -0.03}, "charges_of_unlike_sites_e": {"Pu": {"from": 1.21, "to": 1.26}, "Rh1": -1.16, "Rh2": -1.24}, "mean_basin_volumes_Å3": {"Pu": 20.1, "Rh": 20.7, "Ga": 16.2}}, "ground_state": {"method": "r²SCAN", "program": "our DFT code", "energy_above_hull_meV_per_atom": 0, "magnetic_order": "antiferromagnetic"}, "notes_on_the_results": {"notes": ["The remaining notes are on the crystal's structure and ground state.", "In its magnetic order, a distortion shifts atoms by up to 0.06 Å, which is averaged out in the structure that is given."]}, "run_times": {"this_property": ["Our DFT code, r²SCAN single point with Bader charges (18 atoms, 384 k-points, spin-polarised): 6.7 min on 16 vCPUs (AMD EPYC)."]}}